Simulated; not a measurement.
{"material": "amorphous As₂₆Se₇₄", "family": "chalcogenide glasses", "design": {"Ge": 0, "As": 26, "Sb": 0, "Si": 0, "Ga": 0, "chalcogens": {"Se": 100}}, "nominal_atomic_percent": {"As": 26, "Se": 74.0}, "method": "A learned potential (a NEP fitted to r²SCAN-D3) cooled 16 melts of about 400 atoms from 1400 K at 0.5 K/ps in LAMMPS. The melts were cooled under 0.1 GPa, which was then released. The densities and neighbours are the potential's, at 300 K, over the 16 that stayed amorphous. The mean coordination counts an atom's neighbours, which lie within 1.18 times the sum of the covalent radii. The neighbours are counted in the same way. The rest are means over small cells, which the potential quenched faster. r²SCAN-D3 in the DFT code relaxed the atoms without spin, in a cell whose volume the potential had set, and HSE06 was run on the result. A gap lies between a cell's highest filled and lowest empty levels at Γ. The gap without tail states leaves about four orbitals per hundred atoms out of each band. The formation energy is from the elements' crystals, with no correction. The quench is many orders of magnitude faster than any real melt's, and the glass has no hydrogen or pores, so a deposited film may be denser or lighter. This composition may crystallise or unmix when it is really melted. In tests r²SCAN-D3 lowered the potential's resting cells by 20 to 75 meV/atom, so the potential's structures are approximate.", "check_against_measurements": {"summary": "This method's density was compared with 44 bulk chalcogenide glasses. It was 5% low on average and 12% low at worst, and a change between any two was off by 4.4% (root mean square). Between like glasses of one series it did no better than keeping the volume of an atom constant. The error follows the composition, for a reason that is unchecked. Ge–As–Se glasses with at most 25% Ge and at least 60% Se were 6 to 10% too light and GeS₂ 12%, while selenides with 33 to 40% Ge were within 2%, glasses with Ga within about 3%, and tellurides 0 to 5% too light. The number density is the same quantity over the known mean mass, so it has the same errors. No deposited film was compared, and nor was any gap, formation energy or coordination number.", "properties": {"density": {"bar": "met", "least_change_taken_as_resolved": "13%"}, "number density": {"bar": "met", "least_change_taken_as_resolved": "13%"}}}, "density_g_per_cm3": {"mean": 4.21, "standard_error": 0.006}, "atoms_per_nm3": {"mean": 32.54, "standard_error": 0.05}, "mean_coordination": {"mean": 2.262, "standard_error": 0.001}, "formation_energy_ev_per_atom": {"mean": 0.023, "standard_error": 0.004}, "r2scan_gap_ev": {"mean": 0.512, "standard_error": 0.123}, "r2scan_gap_without_tail_states_ev": {"mean": 1.562, "standard_error": 0.027}, "hse06_gap_ev": {"mean": 0.808, "standard_error": 0.169}, "hse06_gap_without_tail_states_ev": {"mean": 2.102, "standard_error": 0.03}, "each_glass_density_g_per_cm3": [4.191, 4.225, 4.183, 4.17, 4.231, 4.217, 4.199, 4.165, 4.2, 4.185, 4.234, 4.219, 4.224, 4.226, 4.248, 4.245], "neighbours": {"As": {"As": {"number": 0.011, "distance_angstrom": 2.526}, "Se": {"number": 3.004, "distance_angstrom": 2.438}}, "Se": {"As": {"number": 1.056, "distance_angstrom": 2.438}, "Se": {"number": 0.942, "distance_angstrom": 2.364}}}, "small_cells": {"asked": 6, "relaxed": 6, "with_hse06": 6, "whose_relaxation_ended_early": 0, "with_crystalline_order": 0}, "run_times": ["a learned potential's quench at 0.5 K/ps in LAMMPS, 4 melts to a run, 4 runs (400 atoms): 5,289 to 5,653 s each on 4 vCPUs (AMD EPYC).", "a learned potential's quench of 6 small cells in LAMMPS (78 atoms): 185 s on 4 vCPUs (AMD EPYC).", "r²SCAN-D3 relaxation, 6 runs (77 to 78 atoms): 193 to 483 s each on 16 vCPUs (AMD EPYC, Intel Xeon).", "r²SCAN-D3 single point, 6 runs (77 to 78 atoms): 11 to 16 s each on 16 vCPUs (AMD EPYC, Intel Xeon).", "HSE06 single point, 6 runs (77 to 78 atoms): 29 to 44 s each on 16 vCPUs (AMD EPYC, Intel Xeon)."]}